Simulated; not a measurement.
{"formula": "AgGaTe2", "space_group": "I-42d", "property": "the electronic and static permittivities, Born charges and optical vibrations at Γ", "method": {"name": "the dielectric response, starting from the crystal as relaxed in r²SCANh", "program": "our DFT code", "as_run": ["Our DFT code calculated the response to a field and the vibrations at Γ by perturbation theory in r²SCANh, for the relaxed crystal. The force constants come from a coarser k-mesh than usual, and are corrected by the change that r²SCAN shows between the two."], "in_general": "Perturbation theory gives the electronic permittivity and, except in most magnets, the Born charges. Where it can't take the ground state's functional, another stands in. Harmonic vibrations give the ions' part. Against measurements, r²SCAN's electronic permittivity was typically 5% off (HSE06's 2%), at worst 31% high or 66% low, and the top frequency 3%. Across 120 crystals, r²SCAN's static permittivity was typically 4% off below 20, and 21% above. Our DFT code gives the electrons' response and force constants. A repeat uses VASP. Our own scripts take slopes where runs give only forces or Berry phases, impose symmetry and sum rules, find the modes, and apply Gonze and Lee's formulas."}, "notes": ["Our DFT code calculated the response to a field and the vibrations at Γ by perturbation theory in r²SCANh, for the relaxed crystal. The force constants come from a coarser k-mesh than usual, and are corrected by the change that r²SCAN shows between the two."], "caution": "Some of these results are doubtful; see the notes after them.", "values": {"electronic_permittivity": null, "static_permittivity": null, "refractive_index": null, "birefringence": null, "lowest_optical_vibration_at_Γ_in_cm⁻¹": null, "highest_vibration_at_Γ_without_the_longitudinal_shift_in_cm⁻¹": null, "highest_vibration_at_Γ_with_the_longitudinal_shift_in_cm⁻¹": null}, "structure": {"cell": {"a": 6.361, "c": 12.084}, "sites": [["Ag", "4a", 0, 0, 0], ["Ga", "4b", 0, 0, 0.5], ["Te", "8d", 0.2709, 0.25, 0.125]], "relaxed_in": "r²SCANh", "starting_structure": "a measured one from the Crystallography Open Database"}, "notes_on_the_results": {"notes": ["This tool's values are printed only as calculated, and are too unsure to count as results. The response to a field didn't converge with the k-points of our usual mesh, nor with those of a finer one.", "Electronic permittivity ε∞, with the ions held: 8.67 in the plane of a and b and 8.72 along c, with a mean of 8.68. Well below the gap and above the vibrations, the mean gives a refractive index of 2.947, and the birefringence is 0.008, with the higher index for a field along c.", "Born charges in e, as means over directions: Ag +1.13, Ga +2.62, Te −1.88 (principal values −2.58, −1.65 and −1.39).", "Static permittivity, with the ions free and the cell held: 10.8 in the plane of a and b and 11.1 along c, with a mean of 10.9. Of the 2.21 that the ions add to the mean, 0.56 comes from the vibration at 205 cm⁻¹ (kinetic energy 76% Ga and 24% Te), 0.49 from that at 197 cm⁻¹ (56% Ga and 44% Te) and 0.39 from that at 197 cm⁻¹ (60% Ga and 40% Te). The lowest vibration that adds 0.1 or more is at 112 cm⁻¹ (57% Ag, 30% Te and 13% Ga), and adds 0.24. The polar vibrations' mean frequency, weighted by what each adds and taken over inverse squares, is 161 cm⁻¹. That leaves out those under 112 cm⁻¹, which together add only 0.06.", "Optical vibrations at Γ, without the longitudinal shift, in cm⁻¹: 32* (×2), 54*, 57, 68* (×2), 112* (×2), 122, 128, 129, 130*, 133* (×2), 144, 197* (×2), 197*, 203, 205* (×2). Those marked * are infrared-active. The lowest one's kinetic energy is 55% Ag and 40% Te, and the highest one's 76% Ga and 24% Te. With the field that a long polar wave brings, the highest frequency in any direction is 219 cm⁻¹, and that vibration's kinetic energy is 71% Ga and 28% Te."], "on_the_method": {"caveats": ["This tool's values are printed only as calculated, and are too unsure to count as results."]}}, "run_times": {"this_calculation": ["Our DFT code, r²SCANh DFPT Γ-point phonons with their ground state (8 atoms, 16 k-points): 6.5 min on 16 vCPUs (Intel Xeon).", "Our DFT code, r²SCAN DFPT Γ-point phonons with their ground state (8 atoms, 16 k-points): 75 s on 4 vCPUs (AMD EPYC).", "Our DFT code, r²SCAN DFPT Γ-point phonons with their ground state (8 atoms, 147 k-points): 2.5 min on 16 vCPUs (AMD EPYC).", "Our DFT code, r²SCANh single point (8 atoms, 32 k-points): 28 s on 16 vCPUs (AMD EPYC).", "Our DFT code, r²SCANh DFPT permittivity and Born charges with their ground state (8 atoms, 32 k-points): 4.8 min on 16 vCPUs (AMD EPYC).", "Our DFT code, r²SCANh DFPT permittivity and Born charges with their ground state (8 atoms, 147 k-points): 5.8 h on 32 vCPUs (AMD EPYC).", "Our DFT code, r²SCAN DFPT permittivity and Born charges with their ground state (8 atoms, 32 k-points): 85 s on 4 vCPUs (AMD EPYC).", "Our DFT code, r²SCAN DFPT permittivity and Born charges with their ground state, 2 runs (8 atoms): 5.3 min (147 k-points, 320-point k-mesh for the field's response in a reduced basis) and 15 min (600 k-points, 720-point k-mesh for the field's response in a reduced basis) on 16 vCPUs (Intel Xeon).", "Together these used 195 vCPU-hours."]}}